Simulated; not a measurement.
{"title": "PF₃ breaking its P–F bond, on bare monoclinic ZrO₂(-111)", "sort": "an etchant's dissociation", "process": "chemical etching, by neutral molecules or atoms in a vacuum, with no ions, light or solvent", "equation": "the surface + PF₃(g) → F (on 1 Zr) + PF₂ (on 1 O and 2 Zr)", "notation": "A star marks an atom that is bound to the rest of the solid, a dot a dangling bond, and (g) one molecule or atom in the gas.", "surface": "bare monoclinic ZrO₂(-111).", "molecules": ["PF₃, phosphorus trifluoride"], "series": [{"series": "A molecule breaks one of its bonds on a bare surface (the surface: bare monoclinic ZrO₂(-111))", "what_changes": "the etchant", "here": "PF₃"}, {"series": "A molecule breaks one of its bonds on a bare surface (the etchant: PF₃)", "what_changes": "the surface and its site", "here": "bare monoclinic ZrO₂(-111)"}], "method": {"slab": "The slab was cut from the bulk crystal, with 3 trilayers, of which the lowest is held. Its back is bare and relaxed. For this record DFT relaxed all but the 36 held atoms of the slab's 108 (Zr₃₆O₇₂), in a periodic cell of 11.97 by 12.18 Å at 114° (1.33 nm²) that is 25 Å high. The cell's sides and the held atoms' places were set beforehand, with our DFT code, another plane-wave PAW code.", "dft": "Plane-wave PAW DFT in VASP 6.6.1, with a cutoff of 500 eV, the Γ point alone, Gaussian smearing of 0.01 eV and a dipole correction. Each gas is one molecule in a box, at the same cutoff. The PAW datasets are VASP's F_GW_new, O_GW_new, P_h and Zr_sv_GW, whose projectors are applied in real space on slabs. Structures were converged on r²SCAN+rVV10's own forces, to 0.03 eV/Å unless a doubt says otherwise, by our optimiser, in which a learned potential only chooses the next point. Each energy is then a single point from a fresh start, with its total moment held at a whole number. Where a closed shell on a slab had orbitals that polarise easily, or a narrow gap, a start with opposed moments was tried too, and a triplet if that won, if the gap was narrow or, in r²SCAN+rVV10, if one atom had filled and empty levels close together. A molecule with a small gap was tried at other total moments. Other methods began from r²SCAN+rVV10's moments, and on a slab kept an open shell's total. The lowest state is given, and that search can miss a lower one. The values in HSE06-D3(BJ), rev-vdW-DF2 and RPBE are such single points on r²SCAN+rVV10's structures, and not those methods' own minima or saddles. RPBE has no dispersion term, so can put a state that dispersion binds, as it does a large adsorbed molecule, far too high. Short launches in RPBE start each run, seed its spins, and print the charges of r²SCAN+rVV10's orbitals, which they then hold still. Their energies and forces, of which VASP can warn, aren't used. HSE06's exact exchange is on VASP's coarser grid (PRECFOCK = Fast), which by an estimate puts about 1% of such cases off by 0.02 to 0.05 eV, or over 10% of a small value.", "search": "Paths were searched with the potential PET-MAD (PET-MAD-S 1.6, learned from r²SCAN without spin), with D3(BJ) added. From 15 choices of reacting atoms it relaxed 112 poses with the bonds half made, tried to climb from 20 of them to saddles, and drove the bonds from 10 other starts, and found 10 paths, repeats included. 4 of the lowest paths were then tried in DFT. The record gives one that runs downhill from the gas if there is one, and otherwise the lowest, preferring those without side reactions. Each saddle has a negative curvature in DFT, and was followed down on both sides. A lower path, or another reaction altogether, may exist. Any barrier between the gas and the path's start wasn't searched for in DFT. Beside those counts, a second search from 40 new starts, with another learned potential, offered DFT two further paths. The lowest product was sought from poses of the whole gas, and then by 209 relaxations in another learned potential, with the fragments set down at random sites or as in like cases' products. DFT relaxed 4 of the forms that those searches gave. The times that are listed leave out those searches' runs on the potentials.", "zero_point_terms": "They are harmonic, from the vibrations of 13 atoms at and around the reacting bonds, with all the others held. DFT's are from central differences of 0.03 Å, which soften the turning of an X–H, so that a free H₂'s or HF's reads up to about 200i cm⁻¹. "}, "known_errors": ["This sort of step hasn't been checked against measurements. Where 17 saddles from the same search were set against experiments, mostly for small molecules on silicon and metals, r²SCAN+rVV10's energy from the gas was off by 0.38 eV on average (70% of their mean size), and too low in 16. These checks, and any counts of repeated searches, are from calculations in our DFT code, another code. The quickest 26 of 28 steps that were searched afresh in both codes had the same sort of outcome, though in one a search found only a part of the path. Their r²SCAN+rVV10 barriers and other energies differed by a mean 0.018 eV (under 2%), and by at most 0.05 eV but for two reaction energies (0.13 and 0.28 eV), whose searches probably found different products. The other 2 weren't compared.", "In a random 44 steps with a whole barrier, a harder search from another seed moved that by a mean 0.04 eV (3%), and lowered no highest saddle by over 0.05 eV, but in two it found only a barrier 0.3 or 0.5 eV (5 or 48%) higher. Of eight with a partial or stray path, it lowered one by 1.05 eV (75% of those barriers' mean). Of 11 with no barrier, it gave a saddle in one. ", "Energies are electronic ones, extrapolated to no smearing, with no zero-point, thermal or entropy terms and no spin–orbit coupling. They hold for this slab and coverage, and the slab's size wasn't varied for this case.", "The usual search tries only some starts, at nearby pairs of sites, so for a dissociation it can miss a much easier route, such as an attack from another side or by a farther atom."], "doubts": ["Some of these results are doubtful; see the notes after them."], "reacting_bonds": {"mechanism_searched": "One P–F bond parts. The halves were drawn towards open atoms of the surface, but are free to end anywhere, or to part further.", "site_and_mechanism": "with F drawn to Zr and P to O", "bonds_to_break": ["F110–P109"], "pairs_that_the_search_drew_together": ["Zr91–F110", "O101–P109"]}, "outcome": "One saddle was found on the path. The lowest product found with no other bond of the gas parted is F (on 3 Zr) + PF₂ (on 1 O and 1 Zr).", "values": [{"quantity": "barrier, for a later part of the step", "definition": "The energy of the saddle less that of the path's start.", "eV": {"r²SCAN+rVV10": 0.08, "HSE06-D3(BJ)": 0.05, "rev-vdW-DF2": 0.05, "RPBE": -0.04}, "agreement": "The slab's 3 methods with dispersion span 0.03 eV. RPBE, without dispersion, has the opposite sign to r²SCAN+rVV10.", "zero_point_term_to_add_eV": {"r²SCAN+rVV10": -0.01}}, {"quantity": "saddle's energy from the gas, for a later part of the step", "definition": "The energy of the saddle less that of the reactants apart. It's negative where the saddle lies below the gas's level.", "eV": {"r²SCAN+rVV10": -1.42, "HSE06-D3(BJ)": -1.46, "rev-vdW-DF2": -1.21, "RPBE": -0.14}, "agreement": "The slab's 3 methods with dispersion agree on the sign, and span 0.25 eV, or 18% of r²SCAN+rVV10's value. RPBE, without dispersion, has the same sign as r²SCAN+rVV10.", "zero_point_term_to_add_eV": {"r²SCAN+rVV10": 0.02}}, {"quantity": "reverse barrier, for a part of the step", "definition": "The energy of the saddle less that of the path's end.", "eV": {"r²SCAN+rVV10": 0.08, "HSE06-D3(BJ)": 0.09, "rev-vdW-DF2": 0.06, "RPBE": 0.18}, "agreement": "The slab's 3 methods with dispersion span 0.03 eV.", "zero_point_term_to_add_eV": {"r²SCAN+rVV10": -0.01}}, {"quantity": "largest rise", "definition": "Each method's own largest rise from one state to a later one, between the reactants and the products, among the states that it calculated. In r²SCAN+rVV10 it's from the path's start to the saddle.", "eV": {"r²SCAN+rVV10": 0.08, "HSE06-D3(BJ)": 0.05, "rev-vdW-DF2": 0.05, "RPBE": 0.0}, "agreement": "The slab's 3 methods with dispersion span 0.03 eV.", "zero_point_term_to_add_eV": {"r²SCAN+rVV10": -0.01}}, {"quantity": "adsorption energy, as an adduct", "definition": "The energy of the path's start less that of the reactants apart. It's negative where the gas binds, and includes the adduct's new bond (O101–P109 at 1.61 Å). Only places near the reacting sites were searched.", "eV": {"r²SCAN+rVV10": -1.49, "HSE06-D3(BJ)": -1.51, "rev-vdW-DF2": -1.25, "RPBE": -0.1}, "agreement": "The slab's 3 methods with dispersion agree on the sign, and span 0.26 eV, or 17% of r²SCAN+rVV10's value. RPBE, without dispersion, has the same sign as r²SCAN+rVV10.", "zero_point_term_to_add_eV": {"r²SCAN+rVV10": 0.04}}, {"quantity": "adsorption energy with no adduct", "definition": "The energy of the adsorbed complex less that of the reactants apart. That is the lowest state found in which the gas has formed no such bond. This case's series take this value.", "eV": {"r²SCAN+rVV10": -0.71}}, {"quantity": "reaction energy", "definition": "The energy of the path's end less that of the reactants apart. It's negative where the step releases energy. The product is the minimum in which this path ends, and may not be the lowest.", "eV": {"r²SCAN+rVV10": -1.5, "HSE06-D3(BJ)": -1.56, "rev-vdW-DF2": -1.26, "RPBE": -0.32}, "agreement": "The slab's 3 methods with dispersion agree on the sign, and span 0.30 eV, or 20% of r²SCAN+rVV10's value. RPBE, without dispersion, has the same sign as r²SCAN+rVV10.", "zero_point_term_to_add_eV": {"r²SCAN+rVV10": 0.03}}, {"quantity": "reaction energy to the lowest product found", "definition": "The energy of the same bond's splitting, to the lowest product of a separate search over sites and conformers, which a learned potential proposed and DFT relaxed. No path to that product was calculated. This case's series take this value. In it P109 is bonded to O107, F111 and F112; F110 is bonded to Zr90, Zr82 and Zr97.", "eV": {"r²SCAN+rVV10": -2.43, "HSE06-D3(BJ)": -2.32, "rev-vdW-DF2": -2.12, "RPBE": -1.11}, "agreement": "The slab's 3 methods with dispersion agree on the sign, and span 0.31 eV, or 13% of r²SCAN+rVV10's value. RPBE, without dispersion, has the same sign as r²SCAN+rVV10."}], "states": {"about": "All of these are r²SCAN+rVV10's, unless a key names another method. An atom's number is its place in the cell, and a bonded neighbour is any atom within about 1.3 times the sum of the covalent radii, which at a saddle can be a mere contact. Energies count from the surface before the step, with any arriving gas far away. An imaginary wavenumber is from DFT's curvature along a direction that the optimiser's model gave, so its size is roughly a lower limit. A slab's gap and edges are those of the whole thin slab at its k-points, surface states and underside included, so they aren't the material's own. Where a molecule has no bound empty level, its LUMO is a state of its box. The dipole is the whole cell's, and is positive where its positive end is on top. Bader's charges are from VASP's smooth valence density, in basins that critic2 found, and in tests lay up to 0.23 e from those of our DFT code (about 6% of Si's, and 10% of H's). ", "in_order": [{"state": "the surface before the step", "is": "a minimum", "bonded_neighbours_Å": {"Zr91": "O70 2.02, O103 2.08, O87 2.11, O94 2.17, O79 2.24, O101 2.24", "O101": "Zr88 2.11, Zr91 2.24, Zr98 2.28"}, "bader_charges_e": {"Zr91": 2.65, "O101": -1.36}, "gap_eV": {"r²SCAN+rVV10": 4.16, "HSE06-D3(BJ)": 5.25}, "band_edges_from_the_vacuum_eV": {"r²SCAN+rVV10": {"highest_filled": -6.88, "lowest_empty": -2.72}, "HSE06-D3(BJ)": {"highest_filled": -7.57, "lowest_empty": -2.32}}, "dipole_e_Å": 0.0}, {"state": "the arriving gas", "is": "a molecule of PF₃", "lengths_Å": {"F110–P109": 1.57}, "bonded_neighbours_Å": {"P109": "F110 1.57, F111 1.57, F112 1.57", "F110": "P109 1.57"}, "bader_charges_e": {"P109": 2.4, "F110": -0.8}, "homo_lumo_gap_eV": {"r²SCAN+rVV10": 7.1, "HSE06-D3(BJ)": 8.04}}, {"state": "the adsorbed complex", "is": "a minimum off the path, the lowest that was found with the gas whole, which may lie at another site", "energy_eV": -0.71, "lengths_Å": {"F110–P109": 1.63, "F111–Zr90": 2.43, "F110–Zr97": 2.47}, "other_bonds_since_the_reactants": "Zr90–F111 and Zr97–F110 formed"}, {"state": "the path's start", "is": "a minimum", "energy_eV": -1.49, "lengths_Å": {"F110–P109": 1.78, "Zr91–F110": 2.27, "O101–P109": 1.61}, "bonded_neighbours_Å": {"Zr91": "O70 2.04, O94 2.07, O103 2.08, O87 2.13, O79 2.26, O101 2.30, F110 2.27", "O101": "P109 1.61, Zr91 2.30, Zr98 2.41, Zr88 2.45", "P109": "O101 1.61, F111 1.68, F110 1.78, F112 1.93", "F110": "P109 1.78, Zr91 2.27"}, "bader_charges_e": {"Zr91": 2.68, "O101": -1.48, "P109": 2.29, "F110": -0.8, "sum over the atoms from the gas": -0.09}, "gap_eV": {"r²SCAN+rVV10": 4.14, "HSE06-D3(BJ)": 5.22}, "dipole_e_Å": -0.2, "other_bonds_since_the_reactants": "Zr88–F111 and Zr98–F112 formed"}, {"state": "the saddle", "is": "a saddle", "energy_eV": -1.42, "lengths_Å": {"F110–P109": 2.2, "Zr91–F110": 2.04, "O101–P109": 1.6}, "bonded_neighbours_Å": {"Zr91": "F110 2.04, O94 2.07, O103 2.09, O87 2.13, O70 2.15, O79 2.26, O101 2.40", "O101": "P109 1.60, Zr88 2.40, Zr98 2.40, Zr91 2.40", "P109": "O101 1.60, F111 1.67, F112 1.71, F110 2.20", "F110": "Zr91 2.04, P109 2.20"}, "bader_charges_e": {"Zr91": 2.71, "O101": -1.49, "P109": 2.3, "F110": -0.74, "sum over the atoms from the gas": -0.06}, "gap_eV": {"r²SCAN+rVV10": 4.12, "HSE06-D3(BJ)": 5.21}, "dipole_e_Å": -0.2, "other_bonds_since_the_reactants": "Zr88–F111 and Zr98–F112 formed"}, {"state": "the path's end", "is": "a minimum", "energy_eV": -1.5, "lengths_Å": {"F110–P109": 2.68, "Zr91–F110": 1.97, "O101–P109": 1.58}, "bonded_neighbours_Å": {"Zr91": "F110 1.97, O94 2.08, O103 2.08, O87 2.12, O70 2.21, O79 2.29, O101 2.50", "O101": "P109 1.58, Zr88 2.33, Zr91 2.50, Zr98 2.52", "P109": "O101 1.58, F112 1.64, F111 1.67", "F110": "Zr91 1.97"}, "bader_charges_e": {"Zr91": 2.71, "O101": -1.5, "P109": 2.34, "F110": -0.73, "sum over the atoms from the gas": -0.02}, "gap_eV": {"r²SCAN+rVV10": 4.11, "HSE06-D3(BJ)": 5.2}, "dipole_e_Å": -0.15, "other_bonds_since_the_reactants": "Zr88–F111 and Zr98–F112 formed"}]}, "structures": {"about": "Positions in Å of the reacting groups and the atoms that hold them, with the vacuum along +z. The minima and saddles are r²SCAN+rVV10's. The slab is periodic in its plane, so two bonded atoms may be printed a cell apart.", "the path's start": "O70 4.57 2.92 11.68; O79 2.53 3.79 12.96; O87 6.56 3.82 13.76; Zr88 1.96 5.79 13.44; Zr91 4.56 3.11 13.71; O94 5.78 1.44 13.83; Zr98 5.17 7.43 13.96; O101 4.17 5.28 14.37; O103 3.30 1.56 14.29; P109 3.95 5.29 15.97; F110 4.00 3.51 15.88; F111 2.28 5.28 15.80; F112 3.84 7.19 15.69", "the saddle": "O70 4.56 2.91 11.68; O79 2.55 3.80 13.00; O87 6.55 3.84 13.70; Zr88 1.94 5.79 13.43; Zr91 4.55 3.12 13.82; O94 5.77 1.45 13.83; Zr98 5.19 7.45 13.91; O101 4.08 5.39 14.44; O103 3.28 1.54 14.30; P109 3.92 5.51 16.03; F110 4.38 3.36 15.84; F111 2.25 5.45 15.91; F112 3.92 7.22 15.89", "the path's end": "O70 4.55 2.90 11.68; O79 2.56 3.82 13.01; O87 6.54 3.86 13.58; Zr88 1.91 5.81 13.40; Zr91 4.56 3.14 13.88; O94 5.78 1.45 13.82; Zr98 5.21 7.44 13.91; O101 3.86 5.42 14.61; O103 3.27 1.58 14.35; P109 3.59 5.67 16.15; F110 4.87 3.34 15.81; F111 2.03 6.19 15.86; F112 4.20 7.19 16.17"}, "notes_on_the_results": {"doubts": ["The path starts from an adduct, with O101–P109 formed already. No saddle was located for that, and any adsorption energy may be an adduct's."]}, "run_times": ["search for the step's paths with the learned potential PET-MAD and D3(BJ) (112 atoms): 2,729 s on 16 vCPUs (AMD EPYC).", "starts for a second search with the learned potential PET-MAD and D3(BJ) (112 atoms): 429 s on 8 vCPUs (AMD EPYC).", "searches for saddles and their ends with a learned potential, and not DFT (112 atoms): 168 s on one shared H100.", "single points on a second search's paths with the learned potential PET-MAD and D3(BJ) (112 atoms): 115 s on 4 vCPUs (Intel Xeon).", "r²SCAN+rVV10 relaxation in VASP, with the learned potential PET-MAD choosing the steps (108 atoms): 798 s on 16 vCPUs (AMD EPYC).", "r²SCAN+rVV10 single point in VASP, after a rough start in RPBE, 11 runs (108 to 112 atoms): 248 to 674 s each on 32 vCPUs (AMD EPYC, Intel Xeon).", "r²SCAN+rVV10 relaxation of a molecule in VASP, with the learned potential PET-MAD choosing the steps (4 atoms): 199 s on 8 vCPUs (Intel Xeon).", "r²SCAN+rVV10 single point of a molecule in VASP, after a rough start in RPBE (4 atoms): 167 s on 8 vCPUs (AMD EPYC).", "r²SCAN+rVV10 search for saddles and their ends in VASP, with the learned potential PET-MAD choosing the steps (112 atoms): 6,546 s on 32 vCPUs (AMD EPYC).", "r²SCAN+rVV10 relaxation in VASP, with the learned potential PET-MAD choosing the steps, 7 runs (112 atoms): 393 to 761 s each on 32 vCPUs (AMD EPYC, Intel Xeon).", "rev-vdW-DF2 single point in VASP, after a rough start in RPBE, 5 runs (108 to 112 atoms): 282 to 363 s each on 16 vCPUs (AMD EPYC, Intel Xeon).", "RPBE single point in VASP, after a rough start in RPBE, 5 runs (108 to 112 atoms): 260 to 395 s each on 16 vCPUs (AMD EPYC, Intel Xeon).", "HSE06-D3(BJ) single point in VASP, after a rough start in RPBE, 5 runs (108 to 112 atoms): 632 to 1,517 s each on 32 vCPUs (AMD EPYC).", "rev-vdW-DF2 single point of a molecule in VASP, after a rough start in RPBE (4 atoms): 34 s on 8 vCPUs (AMD EPYC).", "RPBE single point of a molecule in VASP, after a rough start in RPBE (4 atoms): 20 s on 8 vCPUs (AMD EPYC).", "HSE06-D3(BJ) single point of a molecule in VASP, after a rough start in RPBE (4 atoms): 28 s on 8 vCPUs (AMD EPYC).", "r²SCAN+rVV10 force constants by finite differences in VASP, 4 runs (108 to 112 atoms): 7,047 to 11,809 s each on 32 vCPUs (AMD EPYC).", "r²SCAN+rVV10 force constants by finite differences in VASP (4 atoms): 601 s on 8 vCPUs (AMD EPYC)."]}